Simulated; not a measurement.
{"material": "amorphous Zn₅₈Ga₂₄Si₁₈ oxide", "nominal_atomic_percent": {"Ga": 10.43, "O": 56.52, "Si": 7.83, "Zn": 25.22}, "how_its_cells_were_made": "The learned potential PET-MAD-S 1.6 cooled 6 melts of about 100 atoms (starting temperature 2800 to 3900 K) at 62 to 85 K/ps, with its pressure corrected to DFT's, to 45% of their starting temperature, and then to 300 K in a few ps. VASP, in r²SCAN+rVV10 without spin, then relaxed each glass's atoms and volume at 0 K. Springs kept the hot anions from pairing. So fast a quench leaves more disorder than a real glass has, and the composition may really crystallise or unmix.", "cells": 6, "density": {"method": "The volume that VASP's r²SCAN+rVV10 gave after the learned potential's quench.", "known_error": "It was 4% from the measured density (root mean square) in 45 oxide glasses and dense films.", "g_per_cm3": 4.69}, "thermal_conductivity": {"method": "Calculated by the harmonic theory of Allen and Feldman, in r²SCAN+rVV10 without spin, by our plane-wave PAW DFT code. That relaxed each cell's atoms again at its volume, to 0.003 eV/Å, and found its force constants by perturbation theory, at 500 eV and Γ. They were interpolated to 4×4×4 wavevectors, with the long-ranged forces of the Born charges. A mode's diffusivity sums its couplings to the others by the heat flux, and we gave that sum's delta function a Gaussian's standard deviation of 1 to 1.1 meV, which is four spacings of the lower half of the modes. The modes have Bose–Einstein statistics, and the structure is frozen at every temperature. Anharmonicity, the long free paths of sound waves, any electrons' heat and a film's interfaces are left out.", "known_error": "It usually reads low, and it failed its check on films. For about 55 bulk oxide glasses at room temperature, it gave a median 0.8 of the measured value, and 0.65 to 1.1 for eight in ten. About a quarter of those were measured as diffusivities, which we multiplied by our own heat capacities. For 19 oxide and nitride films the median was 0.8 too, but that range was 0.5 to 1.6, and it predicted the changes between one laboratory's films no better than assuming none. In–Zn and In–Ga–Zn oxides read 0.45 to 0.75, and no oxide of Hf or Zr could be checked. Other temperatures are nearly unchecked, and the cold values can be much lower still, as Si₃N₄'s was at 100 K.", "numerical_tests": "In tests on three to fourteen oxide cells each, other k-points, a higher cutoff or HSE06 moved the value at 300 K by under 2%. Twice the atoms moved Al₂O₃'s by 2%, and SiO₂'s by −1 ± 8%. VASP's force constants, with our own sum, agreed within 3% in two cells.", "cautions": ["Some of these results are doubtful; see the notes after them."], "at_300_k_w_per_m_k": 0.694, "its_standard_error_over_the_cells": 0.008, "by_cell_at_300_k_w_per_m_k": {"1": 0.702, "2": 0.665, "3": 0.684, "4": 0.721, "5": 0.704, "6": 0.686}, "thermal_diffusivity_at_300_k_mm2_per_s": 0.281, "by_temperature_w_per_m_k": {"100 K": 0.43, "150 K": 0.542, "200 K": 0.613, "250 K": 0.661, "300 K": 0.694, "400 K": 0.735, "500 K": 0.759, "600 K": 0.773}, "notes_on_the_results": {"cautions": ["In cell 5, some interpolated modes away from Γ are imaginary, and are left out."]}}, "minimum_thermal_conductivity": {"method": "Cahill and Pohl's formula, for comparison, with the speeds of sound from Voigt's averages of VASP's r²SCAN+rVV10 elastic constants. For those a learned potential proposed how the ions follow a strain.", "known_error": "For about 75 oxides and nitrides, the value at 300 K was a median 1.0 times the measured one, and 0.7 to 1.6 for eight in ten. Such cells' Young's moduli average about a fifth under the measured ones, so the speeds are probably a tenth low.", "longitudinal_and_transverse_speeds_km_per_s": [5.16, 2.6], "at_300_k_w_per_m_k": 0.96, "at_high_temperature_w_per_m_k": 1.1}, "thermodynamics": {"method": "Our harmonic sums over the same r²SCAN+rVV10 modes of our DFT code, at constant volume.", "known_error": "They weren't checked against measurements. They leave out anharmonicity, expansion, the glass transition and the configurational entropy.", "heat_capacity_j_per_g_k": {"100 K": 0.239, "150 K": 0.341, "200 K": 0.42, "250 K": 0.48, "300 K": 0.526, "400 K": 0.588, "500 K": 0.625, "600 K": 0.648}, "vibrational_entropy_at_300_k_j_per_k_and_mole_of_atoms": 20.7, "zero_point_energy_mev_per_atom": 71.7}, "vibrations": {"method": "Our sums over the same harmonic r²SCAN+rVV10 modes and Allen–Feldman diffusivities of our DFT code, with the cells pooled. A participation ratio is 1 where all atoms share a mode's energy equally.", "known_error": "They weren't checked against measurements. In four cells of various glasses, VASP's wavenumbers agreed within about 5 cm⁻¹ (root mean square). So small a cell describes the lowest band poorly, and overstates a localised mode's participation ratio.", "columns": ["per cent of the modes", "their mean diffusivity in mm²/s", "per cent of the conductivity at 300 K", "their mean participation ratio at Γ", "per cent of the infrared intensity at Γ, by the Born charges of every cell"], "by_wavenumber_per_cm": {"0 to 100": [11.1, 0.504, 26.6, 0.27, 1.4], "100 to 200": [21.1, 0.389, 37.9, 0.37, 4.8], "200 to 300": [15.2, 0.25, 16.4, 0.39, 8.5], "300 to 400": [10.9, 0.154, 6.5, 0.29, 10.0], "400 to 500": [10.2, 0.135, 4.5, 0.21, 14.6], "500 to 600": [10.5, 0.164, 4.8, 0.21, 16.8], "600 to 700": [7.7, 0.115, 2.0, 0.14, 9.3], "700 to 800": [3.6, 0.054, 0.4, 0.06, 4.9], "800 to 900": [3.9, 0.055, 0.3, 0.07, 9.8], "900 to 1000": [3.9, 0.11, 0.5, 0.08, 13.2], "1000 to 1100": [1.9, 0.105, 0.2, 0.06, 6.4], "1100 to 1200": [0.1, 0.021, 0.0, 0.02, 0.4]}}, "dielectric_response": {"method": "Perturbation theory in r²SCAN+rVV10 by our DFT code, on a shifted 2×2×2 mesh, with the ions' part from the harmonic modes at Γ. One soft mode can dominate that part in a cell, so these are medians over every cell.", "known_error": "These weren't themselves checked against measurements. In 356 oxide cells both constants were a median 2% above those of a method in VASP, whose static constant erred by about 25% against measured oxides. That one was 1.6 to 1.8 times too high for five of nine films with much La or Zr, and only 0.4 to 0.6 of the four highest measured constants, those of Nb₂O₅, SrTa₂O₆, LaLuO₃ and a bismuth borate.", "electronic_dielectric_constant": 3.37, "static_dielectric_constant": 11.2, "mean_born_charges_e": {"Ga": 2.81, "O": -1.89, "Si": 3.14, "Zn": 2.1}}, "run_times": ["r²SCAN+rVV10 relaxation, perturbation theory with a field and Allen–Feldman sums in our DFT code, 6 runs (99 to 103 atoms): 537 to 632 s each on 16 vCPUs (AMD EPYC)."]}